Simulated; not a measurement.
{"formula": "CsFe(SO4)2", "space_group": "P-3", "property": "Bader charges", "method": {"name": "r²SCAN+U (U = 2.5 eV on Fe), with Bader's analysis of the density", "program": "our DFT code", "known_error": "In our tests on over 100 crystals, our DFT code's and VASP's mean charges of an element differed by 0.01 e in the median, and by about 0.3 e at most, in perchlorates, where our DFT code's match a calculation with all the electrons."}, "notes": ["A Bader charge is not an oxidation state: in a salt it's usually smaller, and in an alloy it also counts how the atoms share the space.", "Our own script averages the atoms' charges, and gives any maximum of the density on a bond between two like atoms of a non-metal or metalloid to those atoms.", "The remaining notes are on the crystal's structure and ground state.", "In our tests on oxides, the gap in r²SCAN with a U missed measured ones by 0.5 eV on average, and was about as often too wide as too narrow.", "r²SCAN+U can choose the wrong magnetic order, or give one to a crystal that really has none."], "values": {"mean_charges_e": {"Cs": 0.93, "Fe": 2.08, "S": 4.11, "O": -1.4}, "mean_basin_volumes_Å3": {"Cs": 36.1, "Fe": 7.5, "S": 3.5, "O": 15.8}}, "structure": {"cell": {"a": 4.914, "c": 8.817}, "sites": [["Cs", "1a", 0, 0, 0], ["Fe", "1b", 0, 0, 0.5], ["S", "2d", "1/3", "2/3", 0.3095], ["O", "2d", "1/3", "2/3", 0.1446], ["O", "6g", 0.0753, 0.3609, 0.3661]], "relaxed_in": "r²SCAN+U (U = 2.5 eV on Fe)", "starting_structure": "a calculated one from the Materials Project"}, "ground_state": {"method": "r²SCAN+U", "program": "our DFT code", "energy_above_hull_meV_per_atom": 0, "magnetic_order": "antiferromagnetic"}, "notes_on_the_results": {"notes": ["The basins leave out 4% of the cell, where the density is under 0.001 electrons per bohr³."]}, "run_times": {"this_property": ["Our DFT code, r²SCAN+U single point with Bader charges (24 atoms, 144 k-points, spin-polarised): 48 s on 16 vCPUs (AMD EPYC)."]}}